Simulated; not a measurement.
{"formula": "Cr3AlC", "space_group": "Pm-3m", "property": "relaxed structure and formation energy", "method": {"name": "r²SCAN", "program": "dft", "known_error": "On magnetic metals in our tests, it missed measured formation enthalpies by 0.08 eV per atom and volumes by 2% on average. Its competing phases and elements may have used any of our builds. Put on one zero, their energies agreed within 0.13 meV per atom in nine of ten, but about one magnetic run in fifty ended in another state."}, "notes": ["A learned potential took the relaxation's first steps, and DFT finished it. No distortion of lower symmetry was looked for, except any that an order of spins or orbitals brings, so the crystal may be unstable against one.", "In our tests the cohesive energies of 22 transition metals missed by 0.4 eV per atom on average, and a compound carries its elements' errors in proportion.", "The states at the Fermi level are averaged over about 0.1 eV.", "Our list of phases has no other structure of this formula, so none was compared.", "r²SCAN puts the magnetic metals Cr, Fe and Co too low in energy beside many of their compounds, so one that has been made can seem unstable, most of all where that element is among its competing phases. In our tests, the formation energies of CoSb, Co₂P, Zr₂Co, HfCo₂, FeGe, FeSi and Cr₃Si lay about 0.1 to 0.2 eV per atom above measured ones, but those of Pt's alloys with Cr or Fe (CrPt₃, FePt, FePt₃ and Fe₃Pt) lay about as far below.", "r²SCAN can give a metal moments that are too large, or that the real one lacks, and can choose the wrong order."], "values": {"formation_energy_eV_per_atom": -0.023, "energy_above_hull_meV_per_atom": 86, "cohesive_energy_eV_per_atom": 4.36, "band_gap_eV": 0.0, "states_at_fermi_level_per_eV_per_atom": 0.39, "unenhanced_sommerfeld_coefficient_mJ_per_K2_per_mol_of_atoms": 0.92, "density_g_per_cm3": 5.28, "volume_Å3_per_atom": 12.27, "magnetic_order": "ferromagnetic", "kind_of_order_is_decided_in_this_method": true, "net_moment_μB_per_formula_unit": 7.0, "dimensions_of_bonding": 3, "is_polar": false, "nearest_neighbours_Å": {"Cr–C": 1.97, "Cr–Al": 2.79}, "neighbours": {"Cr": "2 C at 1.97 Å (180° apart), 8 Cr at 2.79 Å and 4 Al at 2.79 Å", "Al": "12 Cr at 2.79 Å [cuboctahedron]", "C": "6 Cr at 1.97 Å [CCr₆ octahedron]"}, "shortest_distances_of_other_pairs_Å": {"Al–Al": 3.94}, "lowest_mixture_of_other_formulas": [{"formula": "Cr4Al", "space_group": "I4/m", "share_of_atoms": 0.5, "formation_energy_eV_per_atom": -0.113, "structure_is_from": "Alexandria"}, {"formula": "Cr2AlC", "space_group": "P6_3/mmc", "share_of_atoms": 0.4, "formation_energy_eV_per_atom": -0.131, "structure_is_from": "the Materials Project"}, {"formula": "C", "share_of_atoms": 0.1}], "energy_above_that_mixture_meV_per_atom": 86}, "structure": {"cell": {"a": 3.945}, "sites": [["Cr", "3c", 0, 0.5, 0.5], ["Al", "1a", 0, 0, 0], ["C", "1b", 0.5, 0.5, 0.5]], "relaxed_in": "r²SCAN", "before_relaxation": {"source": "a calculated one from the Alexandria database", "space_group": "Pm-3m", "cell": {"a": 3.858}, "sites": [["Cr", "3c", 0, 0.5, 0.5], ["Al", "1a", 0, 0, 0], ["C", "1b", 0.5, 0.5, 0.5]]}}, "notes_on_the_results": {"notes": ["The hull is built from a list of measured and predicted phases of these elements, in the same method. Most of those were relaxed by a learned potential and then loosely by DFT, which in a few left the potential's cell as it was. Where a further search of such a phase's structure and magnetic order ended lower and lowers the hull, that result counts.", "The formation energy is relative to antiferromagnetic bcc Cr, fcc Al and graphite.", "The relaxed crystal is itself among the listed phases, one built by analogy with a form of Mn₃AlC."]}, "run_times": {"relaxation_and_ground_state": ["The learned potential PET-OMat, first guess at the structure, which DFT may not use (5 atoms): 9 s on 4 vCPUs (AMD EPYC).", "r²SCAN single point, 21 runs: from 4 s (5 atoms, 256 k-points, spin-polarised) to 49 s (20 atoms, 512 k-points, spin-polarised) on 4 vCPUs, summing to 4.1 min.", "r²SCAN relaxation, 4 runs (spin-polarised): from 11 s (5 atoms, 686 k-points, 7 steps) to 23 s (20 atoms, 200 k-points, 6 steps) on 4 vCPUs, summing to 67 s.", "r²SCAN relaxation (5 atoms, 2,048 k-points, spin-polarised, 4 steps): 10 s on 16 vCPUs (AMD EPYC).", "r²SCAN relaxation (10 atoms, 7×7×7 k-mesh, spin-polarised, 5 steps): 4.0 min on 4 vCPUs (Intel Xeon Platinum 8375C).", "r²SCAN single point with band energies (5 atoms, 2,048 k-points, bands at 140 k-points, spin-polarised): 26 s on 4 vCPUs (Intel Xeon Platinum 8375C).", "Together these used 42 vCPU-minutes."]}}